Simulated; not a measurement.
{"formula": "Rb2AgNp3O12", "space_group": "R-3m", "property": "spin–orbit splittings at the band edges", "method": {"name": "r²SCAN with spin–orbit coupling", "program": "dft", "known_error": "In our tests on 11 semiconductors with no atom heavier than tellurium, r²SCAN's split-off energies were typically 5% under the measured ones (in Carrier and Wei, arXiv:cond-mat/0403409), while its gaps are usually too narrow, and its spin splittings have had only one test against measurement (Sakano et al., arXiv:1205.3005)."}, "notes": ["The bands, and so the gap, were made self-consistent with spin–orbit coupling, with no atom moved.", "The crystal has an inversion, which with time reversal keeps every level twofold, so no band's spins are split.", "Coordinates of k are in the reciprocal axes of the conventional cell.", "The remaining notes are on the crystal's structure and ground state.", "Where empty 5f levels set the gap, that in r²SCAN can be far narrower than a hybrid functional's, and we haven't tested it against measurement.", "With spin–orbit coupling a gap in r²SCAN is usually too narrow, so it needn't be nearer the real one than the gap without."], "values": {"r²SCAN_gap_without_the_coupling_eV": 1.12, "r²SCAN_gap_with_the_coupling_eV": 0.63, "valence_top_at": "zone-boundary point k = (0, 0, 1.5)", "conduction_bottom_at": "Γ", "valence_spin_splitting_meV": 0, "valence_spin_splitting_coefficient_α_eV_Å": 0, "conduction_spin_splitting_meV": 0, "conduction_spin_splitting_coefficient_α_eV_Å": 0}, "structure": {"cell": {"a": 8.03, "c": 17.025}, "sites": [["Rb", "6c", 0, 0, 0.3853], ["Ag", "3a", 0, 0, 0], ["Np", "9d", 0.5, 0, 0.5], ["O", "18h", 0.1283, 0.8717, 0.1714], ["O", "18h", 0.1605, 0.8395, 0.9407]], "relaxed_in": "r²SCAN", "starting_structure": "a calculated one from the Alexandria database"}, "ground_state": {"method": "r²SCAN", "program": "dft", "energy_above_hull_meV_per_atom": 53, "magnetic_order": "none"}, "notes_on_the_results": {"notes": ["Without the coupling, neither edge is a threefold level that lies clear of the other bands, so no split-off energy is given."]}, "run_times": {"this_property": ["r²SCAN+SOC single point with band energies (18 atoms, 50 k-points, with a search for the band edges over many further k-points): 2.8 min on 16 vCPUs (Intel Xeon)."]}}